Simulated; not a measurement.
{"formula": "Sr4RhBr5", "space_group": "C2/m", "property": "refractive index and optical absorption", "method": {"name": "r²SCAN+rVV10 by independent particles, moved to HSE06's gap, without excitons, local fields, phonons or spin–orbit coupling", "program": "dft", "known_error": "In our tests on 54 crystals with direct gaps over 1.2 eV, it missed the refractive index measured below the gap by 3% on average, while Abbe numbers were about a quarter too high, and absorption near the edge was often only half the measured."}, "notes": ["The onsets share the error of HSE06's gap. In our tests on 13 compounds of Ru, Rh or Os without moments, to which it gave under 2.3 eV, HSE06's gap was always wider than the measured one, by 0.35 eV on average.", "Coordinates of k are in the reciprocal axes of the conventional cell.", "The remaining notes are on the crystal's structure and ground state.", "In our tests on compounds of Rh, Ir, Pd, Pt or Au with oxygen or a halogen, the gap in r²SCAN+rVV10 was typically 30 to 50% narrower than HSE06's, which may itself be too wide."], "caution": "Some of these results are doubtful; see the notes after them.", "values": {"refractive_index_at_long_wavelengths": 2.35, "electronic_permittivity": 5.52, "refractive_index_at_589_nm": 2.47, "refractive_index_at_589_nm_by_polarisation": {"along b": 1.74, "at 41° from a": 2.73, "at 23° from c": 2.94}, "birefringence_at_long_wavelengths": 0.334, "birefringence_at_589_nm": 1.204, "abbe_number": null, "onset_of_direct_absorption_at_1_per_μm_eV": 1.36, "onset_above_band_gap_eV": 0.0, "onset_of_direct_absorption_at_10_per_μm_eV": 1.47, "direct_absorption_at_589_nm_per_μm": 12, "efficiency_of_an_ideal_solar_cell_0.5_μm_thick_by_direct_absorption_percent": 33.6}, "structure": {"cell": {"a": 19.03, "b": 4.383, "c": 8.576, "beta": 107.55}, "sites": [["Sr", "4i", 0.1621, 0, 0.1113], ["Sr", "4i", 0.4971, 0, 0.7608], ["Rh", "2a", 0, 0, 0], ["Br", "2c", 0, 0, 0.5], ["Br", "4i", 0.3315, 0, 0.1436], ["Br", "4i", 0.3291, 0, 0.6417]], "relaxed_in": "r²SCAN+rVV10", "starting_structure": "a calculated one from the Alexandria database"}, "ground_state": {"method": "r²SCAN+rVV10", "program": "dft", "energy_above_hull_meV_per_atom": 68, "magnetic_order": "none"}, "notes_on_the_results": {"notes": ["Every transition is moved up by 0.21 eV, which makes the least direct gap 1.36 eV, as in HSE06. That is also its band gap.", "The transition across r²SCAN+rVV10's least direct gap, at the zone-boundary point k = (0.5, 0.5, −0.5), is allowed: its Kane energy 2|p|²/m is 1.76 eV, as a mean over polarisations.", "Some polarisation reaches 1 per μm at 1.36 eV, and at 1.97 eV all of them do, a spread of 0.60 eV. The first polarisation lies along b and the last nearly perpendicular to the bc plane, 90° apart.", "Up to 8 eV, the mean ε₂, smoothed by 0.1 eV, has peaks of 4.3 at 1.5 eV, 6.4 at 3.0 eV and 3.7 at 7.1 eV.", "Light of 589 nm lies above the direct gap, so the index there is the real part of a complex one, which we haven't tested and which can change fast with the wavelength. The mean index rises by 0.0962 from 656 to 486 nm, for an Abbe number of 15.3, which doesn't count, since the crystal absorbs at or near those wavelengths.", "The mean indices, the absorption, its onsets and the efficiency are from n and k averaged over the three principal polarisations, whose permittivities are the eigenvalues of the complex tensor. The electronic permittivity is the mean of those eigenvalues in the static limit, and so needn't be the mean index squared. At 589 nm the three polarisations have indices of 1.74, 2.74 and 2.93, and coefficients 4πk/λ of 20, 4.0 and 10 per μm. The onsets that are given for single polarisations are for linear ones, which needn't be these. Where the polarisations differ much, a real film or powder can be far from their mean, depending on its grains' size and orientation.", "Sunlight (AM1.5G) offers 34.3 mA/cm² above the band gap of 1.36 eV, of which a film 500 nm thick on a mirror, with no reflection at its front, absorbs 34.2. With only the radiative loss of a perfect absorber with that gap, a film's efficiency would be 33.6%."]}, "run_times": {"this_property": ["HSE06 single point with band energies (10 atoms, 48 k-points, bands at 3 k-points): 32 s on 16 vCPUs (Intel Xeon).", "r²SCAN+rVV10 single point with independent-particle optics (10 atoms, 60 k-points, 30-point k-mesh for the optics, 130 bands, k·p interpolation between the k-points): 1.7 min on 4 vCPUs (Intel Xeon).", "r²SCAN+rVV10 single point with independent-particle optics (10 atoms, 60 k-points, 1 k-point for the optics, 43 empty bands): 50 s on 4 vCPUs (Intel Xeon).", "Together these used 19 vCPU-minutes."]}}